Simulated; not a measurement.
{"material": "amorphous Nb₀.₈Tb₀.₂O₂.₃ on GaN", "family": "amorphous insulators on GaN and silicon carbide", "design": {"channel": "GaN", "host": "Nb", "guest": "Tb", "share": 0.2, "nitrogen": 0}, "what": "one periodic stack of amorphous Nb₀.₈Tb₀.₂O₂.₃ and GaN(0001), with two interfaces", "formula": "Ga120Nb24Tb6H18N120O78", "method": "Quenched from the melt with the learned potential PET-MAD, and partly relaxed in r²SCAN (our DFT code) with the channel's inner planes held. The barriers use this stack's line-up, HSE06 edges for the channel, and dielectric-dependent PBE0 edges for the vibrating glass. The channel is two mirrored halves, whose backs are capped with hydrogen and face each other across a gap.", "check_against_measurements": {"summary": "Barriers for holes were compared with 18 photoemission values from three groups, mostly of simple oxides on GaN. A change of insulator within one group's values was 0.63 eV off, against 1.03 eV for predicting no change, but among the metal oxides alone it was hardly better than predicting no change. Barriers for electrons failed the same check (1.6 eV off, no better than no change), and oxynitrides, the interface's own dipole and the other properties are unchecked.", "properties": {"barrier for holes": {"bar": "missed, with an error in a change of 0.63 eV, where 0.5 was allowed and predicting no change gives 1.03", "least_change_taken_as_resolved": "0.65 eV"}}, "failed": {"barrier for electrons": "an error in a change of 1.63 eV, against a bar of 0.50 and 1.60 for predicting no change"}}, "known_limit": "Against 12 measured cases on GaN and SiC, ten of this method's conduction edges were within about 0.8 eV, as often high as low. MgO's was about 3 eV too low, and that of an oxide of Al and Ti 1.5 eV too high. So a change in the barrier for electrons between insulators was no better than predicting none. Where our DFT code holds a lanthanide's 4f shell in the core, it uses pslibrary's PAW files with an added f projector. That projector was set by agreement with VASP, so a repeat in VASP isn't wholly independent.", "caveats": ["The learned potential treated Tb as Y. DFT has Tb with its 4f shell in the core, so the edges leave out any 4f levels.", "By our own rule, a cell is partly crystallised if its cations' strongest Bragg peak is over half a perfect crystal's. Glassy ones have 0.15 to 0.4 of it, and some lie between.", "The hybrid's gaps of these glasses can miss those of real films by about 2 eV either way. Silica's is 9.9 eV against a measured 8.9 (Afanas'ev and Stesmans, 2000), and MgO's barriers on GaN are 2.3 eV for holes and 0.1 for electrons, against a measured 1.2 and 2.8 (Supardan and colleagues, 2019)."], "quench_ps": 13.8, "partly_crystallised": false, "strongest_bragg_peak_of_the_cations": 0.457, "barriers_ev": {"electrons": 0.538, "holes": 1.478}, "r2scan_gap_at_one_k_point_ev": 2.385, "largest_force_left_ev_angstrom": 0.103, "structure_from_learned_potential": {"lattice_angstrom": [[9.567, 5.524, 0.0], [-9.567, 5.524, 0.0], [0.0, 0.0, 47.004]], "sites_fractional": [["Ga", 0.0001, 0.5047, 0.5957], ["Ga", 0.1678, 0.8357, 0.5976], ["Ga", 0.0007, 0.0012, 0.5963], ["Ga", 0.1709, 0.3361, 0.5956], ["Ga", 0.3383, 0.6729, 0.5988], ["Ga", 0.3323, 0.1661, 0.5946], ["Ga", 0.5022, 0.5029, 0.5975], ["Ga", 0.6672, 0.836, 0.597], ["Ga", 0.5045, 0.002, 0.5975], ["Ga", 0.6692, 0.3391, 0.5956], ["Ga", 0.8346, 0.6703, 0.5966], ["Ga", 0.8425, 0.1746, 0.5997], ["N", 0.1701, 0.6704, 0.5837], ["N", 0.3362, 0.0005, 0.5837], ["N", 0.1656, 0.1672, 0.5822], ["N", 0.3372, 0.5051, 0.5838], ["N", 0.5026, 0.8359, 0.5828], ["N", 0.4998, 0.3355, 0.5829], ["N", 0.6669, 0.6682, 0.5835], ["N", 0.834, 0.0044, 0.5843], ["N", 0.6733, 0.1717, 0.5847], ["N", 0.835, 0.5055, 0.5819], ["N", 0.0017, 0.8349, 0.5828], ["N", 0.0048, 0.3391, 0.5833], ["Ga", 0.1677, 0.6674, 0.5422], ["Ga", 0.3337, 0.9992, 0.5419], ["Ga", 0.166, 0.1664, 0.5411], ["Ga", 0.3342, 0.5015, 0.5421], ["Ga", 0.5, 0.8332, 0.5419], ["Ga", 0.5003, 0.3342, 0.5415], ["Ga", 0.6667, 0.6668, 0.5419], ["Ga", 0.8332, 0.0009, 0.5423], ["Ga", 0.668, 0.167, 0.5425], ["Ga", 0.8339, 0.5012, 0.5411], ["Ga", 0.0003, 0.8331, 0.5417], ["Ga", 0.0001, 0.3337, 0.5418], ["N", 0.0, 0.5, 0.528], ["N", 0.1667, 0.8333, 0.528], ["N", 0.0, 0.0, 0.528], ["N", 0.1667, 0.3333, 0.528], ["N", 0.3333, 0.6667, 0.528], ["N", 0.3333, 0.1667, 0.528], ["N", 0.5, 0.5, 0.528], ["N", 0.6667, 0.8333, 0.528], ["N", 0.5, 0.0, 0.528], ["N", 0.6667, 0.3333, 0.528], ["N", 0.8333, 0.6667, 0.528], ["N", 0.8333, 0.1667, 0.528], ["Ga", 0.0, 0.5, 0.4864], ["Ga", 0.1667, 0.8333, 0.4864], ["Ga", 0.0, 0.0, 0.4864], ["Ga", 0.1667, 0.3333, 0.4864], ["Ga", 0.3333, 0.6667, 0.4864], ["Ga", 0.3333, 0.1667, 0.4864], ["Ga", 0.5, 0.5, 0.4864], ["Ga", 0.6667, 0.8333, 0.4864], ["Ga", 0.5, 0.0, 0.4864], ["Ga", 0.6667, 0.3333, 0.4864], ["Ga", 0.8333, 0.6667, 0.4864], ["Ga", 0.8333, 0.1667, 0.4864], ["N", 0.1667, 0.6667, 0.4728], ["N", 0.3333, 1.0, 0.4728], ["N", 0.1667, 0.1667, 0.4728], ["N", 0.3333, 0.5, 0.4728], ["N", 0.5, 0.8333, 0.4728], ["N", 0.5, 0.3333, 0.4728], ["N", 0.6667, 0.6667, 0.4728], ["N", 0.8333, 1.0, 0.4728], ["N", 0.6667, 0.1667, 0.4728], ["N", 0.8333, 0.5, 0.4728], ["N", 0.0, 0.8333, 0.4728], ["N", 1.0, 0.3333, 0.4728], ["Ga", 0.1667, 0.6667, 0.4312], ["Ga", 0.3333, 1.0, 0.4312], ["Ga", 0.1667, 0.1667, 0.4312], ["Ga", 0.3333, 0.5, 0.4312], ["Ga", 0.5, 0.8333, 0.4312], ["Ga", 0.5, 0.3333, 0.4312], ["Ga", 0.6667, 0.6667, 0.4312], ["Ga", 0.8333, 1.0, 0.4312], ["Ga", 0.6667, 0.1667, 0.4312], ["Ga", 0.8333, 0.5, 0.4312], ["Ga", 0.0, 0.8333, 0.4312], ["Ga", 1.0, 0.3333, 0.4312], ["N", 0.0, 0.5, 0.4175], ["N", 0.1667, 0.8333, 0.4175], ["N", 0.0, 0.0, 0.4175], ["N", 0.1667, 0.3333, 0.4175], ["N", 0.3333, 0.6667, 0.4175], ["N", 0.3333, 0.1667, 0.4175], ["N", 0.5, 0.5, 0.4175], ["N", 0.6667, 0.8333, 0.4175], ["N", 0.5, 0.0, 0.4175], ["N", 0.6667, 0.3333, 0.4175], ["N", 0.8333, 0.6667, 0.4175], ["N", 0.8333, 0.1667, 0.4175], ["Ga", 0.0, 0.5, 0.3759], ["Ga", 0.1667, 0.8333, 0.3759], ["Ga", 0.0, 0.0, 0.3759], ["Ga", 0.1667, 0.3333, 0.3759], ["Ga", 0.3333, 0.6667, 0.3759], ["Ga", 0.3333, 0.1667, 0.3759], ["Ga", 0.5, 0.5, 0.3759], ["Ga", 0.6667, 0.8333, 0.3759], ["Ga", 0.5, 0.0, 0.3759], ["Ga", 0.6667, 0.3333, 0.3759], ["Ga", 0.8333, 0.6667, 0.3759], ["Ga", 0.8333, 0.1667, 0.3759], ["N", 0.1667, 0.6667, 0.3623], ["N", 0.3333, 1.0, 0.3623], ["N", 0.1667, 0.1667, 0.3623], ["N", 0.3333, 0.5, 0.3623], ["N", 0.5, 0.8333, 0.3623], ["N", 0.5, 0.3333, 0.3623], ["N", 0.6667, 0.6667, 0.3623], ["N", 0.8333, 1.0, 0.3623], ["N", 0.6667, 0.1667, 0.3623], ["N", 0.8333, 0.5, 0.3623], ["N", 0.0, 0.8333, 0.3623], ["N", 1.0, 0.3333, 0.3623], ["H", 0.3333, 1.0, 0.3406], ["H", 0.1667, 0.1667, 0.3406], ["H", 0.3333, 0.5, 0.3406], ["H", 0.5, 0.8333, 0.3406], ["H", 0.6667, 0.6667, 0.3406], ["H", 0.6667, 0.1667, 0.3406], ["H", 0.8333, 0.5, 0.3406], ["H", 0.0, 0.8333, 0.3406], ["H", 1.0, 0.3333, 0.3406], ["Ga", 0.9983, 0.4985, 0.0003], ["Ga", 0.1665, 0.8391, 0.9998], ["Ga", 0.0007, 0.9998, 0.0001], ["Ga", 0.1852, 0.3406, 0.0006], ["Ga", 0.3306, 0.673, 0.0026], ["Ga", 0.331, 0.1843, 0.9953], ["Ga", 0.4771, 0.487, 0.0005], ["Ga", 0.6607, 0.8329, 0.0028], ["Ga", 0.4968, 0.0048, 0.0003], ["Ga", 0.6637, 0.3313, 0.9998], ["Ga", 0.8263, 0.6643, 0.9991], ["Ga", 0.8343, 0.1665, 0.9994], ["N", 0.1597, 0.6685, 0.0136], ["N", 0.3314, 0.0087, 0.0127], ["N", 0.1627, 0.1639, 0.0141], ["N", 0.3314, 0.5136, 0.017], ["N", 0.4968, 0.8394, 0.0151], ["N", 0.5016, 0.3333, 0.0136], ["N", 0.6558, 0.6596, 0.0119], ["N", 0.8341, 0.0001, 0.0134], ["N", 0.6684, 0.1677, 0.0135], ["N", 0.8301, 0.4995, 0.0127], ["N", 0.994, 0.8295, 0.0128], ["N", 0.0064, 0.3328, 0.0119], ["Ga", 0.1656, 0.667, 0.0552], ["Ga", 0.3333, 0.0022, 0.0541], ["Ga", 0.1673, 0.1661, 0.055], ["Ga", 0.3333, 0.5015, 0.0568], ["Ga", 0.4991, 0.8343, 0.056], ["Ga", 0.4994, 0.332, 0.0548], ["Ga", 0.6647, 0.6647, 0.0546], ["Ga", 0.8347, 0.001, 0.0552], ["Ga", 0.6667, 0.1666, 0.055], ["Ga", 0.8325, 0.4998, 0.0548], ["Ga", 0.9996, 0.8328, 0.0548], ["Ga", 0.0016, 0.3331, 0.0544], ["N", 0.0, 0.5, 0.0689], ["N", 0.1667, 0.8333, 0.0689], ["N", 0.0, 0.0, 0.0689], ["N", 0.1667, 0.3333, 0.0689], ["N", 0.3333, 0.6667, 0.0689], ["N", 0.3333, 0.1667, 0.0689], ["N", 0.5, 0.5, 0.0689], ["N", 0.6667, 0.8333, 0.0689], ["N", 0.5, 0.0, 0.0689], ["N", 0.6667, 0.3333, 0.0689], ["N", 0.8333, 0.6667, 0.0689], ["N", 0.8333, 0.1667, 0.0689], ["Ga", 0.0, 0.5, 0.1105], ["Ga", 0.1667, 0.8333, 0.1105], ["Ga", 0.0, 0.0, 0.1105], ["Ga", 0.1667, 0.3333, 0.1105], ["Ga", 0.3333, 0.6667, 0.1105], ["Ga", 0.3333, 0.1667, 0.1105], ["Ga", 0.5, 0.5, 0.1105], ["Ga", 0.6667, 0.8333, 0.1105], ["Ga", 0.5, 0.0, 0.1105], ["Ga", 0.6667, 0.3333, 0.1105], ["Ga", 0.8333, 0.6667, 0.1105], ["Ga", 0.8333, 0.1667, 0.1105], ["N", 0.1667, 0.6667, 0.1241], ["N", 0.3333, 1.0, 0.1241], ["N", 0.1667, 0.1667, 0.1241], ["N", 0.3333, 0.5, 0.1241], ["N", 0.5, 0.8333, 0.1241], ["N", 0.5, 0.3333, 0.1241], ["N", 0.6667, 0.6667, 0.1241], ["N", 0.8333, 1.0, 0.1241], ["N", 0.6667, 0.1667, 0.1241], ["N", 0.8333, 0.5, 0.1241], ["N", 0.0, 0.8333, 0.1241], ["N", 1.0, 0.3333, 0.1241], ["Ga", 0.1667, 0.6667, 0.1658], ["Ga", 0.3333, 1.0, 0.1658], ["Ga", 0.1667, 0.1667, 0.1658], ["Ga", 0.3333, 0.5, 0.1658], ["Ga", 0.5, 0.8333, 0.1658], ["Ga", 0.5, 0.3333, 0.1658], ["Ga", 0.6667, 0.6667, 0.1658], ["Ga", 0.8333, 1.0, 0.1658], ["Ga", 0.6667, 0.1667, 0.1658], ["Ga", 0.8333, 0.5, 0.1658], ["Ga", 0.0, 0.8333, 0.1658], ["Ga", 1.0, 0.3333, 0.1658], ["N", 0.0, 0.5, 0.1794], ["N", 0.1667, 0.8333, 0.1794], ["N", 0.0, 0.0, 0.1794], ["N", 0.1667, 0.3333, 0.1794], ["N", 0.3333, 0.6667, 0.1794], ["N", 0.3333, 0.1667, 0.1794], ["N", 0.5, 0.5, 0.1794], ["N", 0.6667, 0.8333, 0.1794], ["N", 0.5, 0.0, 0.1794], ["N", 0.6667, 0.3333, 0.1794], ["N", 0.8333, 0.6667, 0.1794], ["N", 0.8333, 0.1667, 0.1794], ["Ga", 0.0, 0.5, 0.221], ["Ga", 0.1667, 0.8333, 0.221], ["Ga", 0.0, 0.0, 0.221], ["Ga", 0.1667, 0.3333, 0.221], ["Ga", 0.3333, 0.6667, 0.221], ["Ga", 0.3333, 0.1667, 0.221], ["Ga", 0.5, 0.5, 0.221], ["Ga", 0.6667, 0.8333, 0.221], ["Ga", 0.5, 0.0, 0.221], ["Ga", 0.6667, 0.3333, 0.221], ["Ga", 0.8333, 0.6667, 0.221], ["Ga", 0.8333, 0.1667, 0.221], ["N", 0.1667, 0.6667, 0.2346], ["N", 0.3333, 1.0, 0.2346], ["N", 0.1667, 0.1667, 0.2346], ["N", 0.3333, 0.5, 0.2346], ["N", 0.5, 0.8333, 0.2346], ["N", 0.5, 0.3333, 0.2346], ["N", 0.6667, 0.6667, 0.2346], ["N", 0.8333, 1.0, 0.2346], ["N", 0.6667, 0.1667, 0.2346], ["N", 0.8333, 0.5, 0.2346], ["N", 0.0, 0.8333, 0.2346], ["N", 1.0, 0.3333, 0.2346], ["H", 0.3333, 1.0, 0.2563], ["H", 0.1667, 0.1667, 0.2563], ["H", 0.3333, 0.5, 0.2563], ["H", 0.5, 0.8333, 0.2563], ["H", 0.6667, 0.6667, 0.2563], ["H", 0.6667, 0.1667, 0.2563], ["H", 0.8333, 0.5, 0.2563], ["H", 0.0, 0.8333, 0.2563], ["H", 1.0, 0.3333, 0.2563], ["O", 0.6343, 0.2618, 0.7326], ["O", 0.837, 0.0648, 0.868], ["Nb", 0.5997, 0.3732, 0.7076], ["Nb", 0.3619, 0.3208, 0.6565], ["O", 0.683, 0.6885, 0.7882], ["Nb", 0.5079, 0.579, 0.8053], ["O", 0.6534, 0.8628, 0.965], ["O", 0.1239, 0.5771, 0.7978], ["O", 0.4184, 0.8993, 0.8621], ["O", 0.6949, 0.9882, 0.8154], ["O", 0.072, 0.4331, 0.6789], ["Tb", 0.1712, 0.6597, 0.6649], ["O", 0.4915, 0.9973, 0.96], ["O", 0.8274, 0.6812, 0.6367], ["O", 0.1471, 0.8303, 0.6371], ["O", 0.6005, 0.8024, 0.8588], ["O", 0.9063, 0.2088, 0.6374], ["O", 0.4947, 0.495, 0.6386], ["O", 0.0638, 0.1425, 0.8345], ["Nb", 0.4324, 0.1461, 0.814], ["O", 0.4495, 0.9867, 0.8102], ["O", 0.3217, 0.6811, 0.9632], ["O", 0.3347, 0.1394, 0.9554], ["O", 0.3426, 0.6939, 0.6372], ["O", 0.9105, 0.8688, 0.8542], ["Nb", 0.0492, 0.2727, 0.6651], ["O", 0.189, 0.8471, 0.9602], ["Nb", 0.0791, 0.4576, 0.7663], ["Nb", 0.2454, 0.8528, 0.8758], ["Tb", 0.6381, 0.4399, 0.8687], ["O", 0.0407, 0.4047, 0.85], ["O", 0.7837, 0.9315, 0.9155], ["O", 0.2131, 0.7249, 0.9083], ["Nb", 0.5234, 0.8795, 0.8293], ["O", 0.3516, 0.83, 0.6853], ["O", 0.8483, 0.0229, 0.7417], ["O", 0.246, 0.0866, 0.8052], ["Nb", 0.1561, 0.0191, 0.9313], ["Nb", 0.5093, 0.8743, 0.6657], ["O", 0.6884, 0.5409, 0.6824], ["O", 0.7354, 0.1587, 0.7664], ["O", 0.0307, 0.8312, 0.9125], ["Tb", 0.7806, 0.1692, 0.7179], ["O", 0.7341, 0.666, 0.8955], ["Nb", 0.0127, 0.8552, 0.6601], ["Nb", 0.8288, 0.4976, 0.659], ["O", 0.5207, 0.9921, 0.6357], ["O", 0.6512, 0.8148, 0.6363], ["Nb", 0.6649, 0.9779, 0.9364], ["O", 0.4387, 0.7077, 0.8101], ["Nb", 0.7743, 0.8817, 0.8757], ["O", 0.9601, 0.4574, 0.9618], ["O", 0.9591, 0.1441, 0.6952], ["O", 0.7799, 0.3666, 0.6877], ["Nb", 0.0002, 0.5276, 0.8328], ["Nb", 0.6705, 0.7004, 0.6654], ["Nb", 0.8645, 0.7165, 0.7763], ["O", 0.9667, 0.3172, 0.911], ["Tb", 0.8791, 0.0937, 0.7866], ["O", 0.8693, 0.3825, 0.801], ["Nb", 0.8478, 0.3315, 0.9345], ["O", 0.662, 0.1581, 0.9178], ["O", 0.0988, 0.9761, 0.6899], ["O", 0.6406, 0.3045, 0.9598], ["O", 0.4976, 0.2321, 0.8477], ["O", 0.9745, 0.7158, 0.8043], ["O", 0.7879, 0.5324, 0.7624], ["O", 0.8187, 0.6681, 0.9589], ["O", 0.9173, 0.3949, 0.7436], ["O", 0.5212, 0.3091, 0.9067], ["O", 0.1378, 0.1243, 0.7392], ["Nb", 0.8608, 0.666, 0.9213], ["O", 0.3261, 0.9985, 0.9123], ["O", 0.1344, 0.1305, 0.9061], ["O", 0.4974, 0.4255, 0.729], ["O", 0.3878, 0.4384, 0.783], ["O", 0.9418, 0.9321, 0.7949], ["O", 0.5622, 0.2793, 0.7888], ["O", 0.9807, 0.5182, 0.6346], ["O", 0.4986, 0.8636, 0.9178], ["O", 0.8327, 0.8323, 0.6834], ["O", 0.1963, 0.3289, 0.6349], ["O", 0.0018, 0.9812, 0.6349], ["O", 0.0426, 0.0088, 0.9611], ["Nb", 0.9837, 0.9946, 0.7217], ["Tb", 0.0381, 0.2365, 0.8757], ["O", 0.3195, 0.172, 0.6336], ["O", 0.0732, 0.2922, 0.7755], ["O", 0.8324, 0.4937, 0.8487], ["O", 0.8083, 0.1617, 0.9596], ["Nb", 0.3235, 0.8145, 0.9399], ["Nb", 0.7424, 0.3316, 0.7714], ["Nb", 0.5042, 0.1809, 0.932], ["O", 0.6894, 0.3834, 0.6334], ["O", 0.9796, 0.6732, 0.6781], ["O", 0.8317, 0.4866, 0.9131], ["O", 0.2443, 0.3125, 0.6865], ["Nb", 0.064, 0.9834, 0.8268], ["O", 0.5347, 0.7092, 0.6846], ["O", 0.1292, 0.6937, 0.8541], ["O", 0.4659, 0.2629, 0.6814], ["Tb", 0.2803, 0.3525, 0.7408], ["O", 0.9439, 0.8273, 0.7425], ["O", 0.1908, 0.9639, 0.8556], ["O", 0.5356, 0.5118, 0.8385], ["O", 0.6408, 0.0067, 0.6895], ["O", 0.223, 0.5149, 0.7411], ["O", 0.3307, 0.3601, 0.9756]]}, "structure_after_r2scan": {"lattice_angstrom": [[9.567, 5.524, 0.0], [-9.567, 5.524, 0.0], [0.0, 0.0, 47.004]], "sites_fractional": [["Ga", 0.0004, 0.5023, 0.5957], ["Ga", 0.1685, 0.8332, 0.5972], ["Ga", 0.0012, 0.9988, 0.5964], ["Ga", 0.1724, 0.3341, 0.5961], ["Ga", 0.3387, 0.6706, 0.5984], ["Ga", 0.3331, 0.1642, 0.5948], ["Ga", 0.5027, 0.5009, 0.5976], ["Ga", 0.6671, 0.8334, 0.5971], ["Ga", 0.5052, 0.0002, 0.5975], ["Ga", 0.6695, 0.3369, 0.5957], ["Ga", 0.8348, 0.6682, 0.5965], ["Ga", 0.8438, 0.1717, 0.5997], ["N", 0.1703, 0.668, 0.5836], ["N", 0.3369, 0.9989, 0.5837], ["N", 0.1663, 0.1652, 0.5824], ["N", 0.3381, 0.503, 0.5839], ["N", 0.5033, 0.8342, 0.5828], ["N", 0.5004, 0.334, 0.583], ["N", 0.6673, 0.6663, 0.5836], ["N", 0.8345, 0.0016, 0.5844], ["N", 0.6745, 0.1699, 0.5849], ["N", 0.8355, 0.5037, 0.582], ["N", 0.0021, 0.8328, 0.5828], ["N", 0.0061, 0.337, 0.5836], ["Ga", 0.1676, 0.6671, 0.5421], ["Ga", 0.3338, 0.9992, 0.5419], ["Ga", 0.1661, 0.1663, 0.5413], ["Ga", 0.3343, 0.5011, 0.5422], ["Ga", 0.5001, 0.8331, 0.5418], ["Ga", 0.5003, 0.3341, 0.5416], ["Ga", 0.6666, 0.6665, 0.5419], ["Ga", 0.8331, 0.0005, 0.5424], ["Ga", 0.6682, 0.1668, 0.5426], ["Ga", 0.8339, 0.501, 0.5412], ["Ga", 0.0003, 0.833, 0.5416], ["Ga", 0.0005, 0.3335, 0.542], ["N", 0.0, 0.5, 0.528], ["N", 0.1667, 0.8333, 0.528], ["N", 0.0, 0.0, 0.528], ["N", 0.1667, 0.3333, 0.528], ["N", 0.3333, 0.6667, 0.528], ["N", 0.3333, 0.1667, 0.528], ["N", 0.5, 0.5, 0.528], ["N", 0.6667, 0.8333, 0.528], ["N", 0.5, 0.0, 0.528], ["N", 0.6667, 0.3333, 0.528], ["N", 0.8333, 0.6667, 0.528], ["N", 0.8333, 0.1667, 0.528], ["Ga", 0.0, 0.5, 0.4864], ["Ga", 0.1667, 0.8333, 0.4864], ["Ga", 0.0, 0.0, 0.4864], ["Ga", 0.1667, 0.3333, 0.4864], ["Ga", 0.3333, 0.6667, 0.4864], ["Ga", 0.3333, 0.1667, 0.4864], ["Ga", 0.5, 0.5, 0.4864], ["Ga", 0.6667, 0.8333, 0.4864], ["Ga", 0.5, 0.0, 0.4864], ["Ga", 0.6667, 0.3333, 0.4864], ["Ga", 0.8333, 0.6667, 0.4864], ["Ga", 0.8333, 0.1667, 0.4864], ["N", 0.1667, 0.6667, 0.4728], ["N", 0.3333, 1.0, 0.4728], ["N", 0.1667, 0.1667, 0.4728], ["N", 0.3333, 0.5, 0.4728], ["N", 0.5, 0.8333, 0.4728], ["N", 0.5, 0.3333, 0.4728], ["N", 0.6667, 0.6667, 0.4728], ["N", 0.8333, 1.0, 0.4728], ["N", 0.6667, 0.1667, 0.4728], ["N", 0.8333, 0.5, 0.4728], ["N", 0.0, 0.8333, 0.4728], ["N", 1.0, 0.3333, 0.4728], ["Ga", 0.1667, 0.6667, 0.4312], ["Ga", 0.3333, 1.0, 0.4312], ["Ga", 0.1667, 0.1667, 0.4312], ["Ga", 0.3333, 0.5, 0.4312], ["Ga", 0.5, 0.8333, 0.4312], ["Ga", 0.5, 0.3333, 0.4312], ["Ga", 0.6667, 0.6667, 0.4312], ["Ga", 0.8333, 1.0, 0.4312], ["Ga", 0.6667, 0.1667, 0.4312], ["Ga", 0.8333, 0.5, 0.4312], ["Ga", 0.0, 0.8333, 0.4312], ["Ga", 1.0, 0.3333, 0.4312], ["N", 0.0, 0.5, 0.4175], ["N", 0.1667, 0.8333, 0.4175], ["N", 0.0, 0.0, 0.4175], ["N", 0.1667, 0.3333, 0.4175], ["N", 0.3333, 0.6667, 0.4175], ["N", 0.3333, 0.1667, 0.4175], ["N", 0.5, 0.5, 0.4175], ["N", 0.6667, 0.8333, 0.4175], ["N", 0.5, 0.0, 0.4175], ["N", 0.6667, 0.3333, 0.4175], ["N", 0.8333, 0.6667, 0.4175], ["N", 0.8333, 0.1667, 0.4175], ["Ga", 0.0, 0.5, 0.3759], ["Ga", 0.1667, 0.8333, 0.3759], ["Ga", 0.0, 0.0, 0.3759], ["Ga", 0.1667, 0.3333, 0.3759], ["Ga", 0.3333, 0.6667, 0.3759], ["Ga", 0.3333, 0.1667, 0.3759], ["Ga", 0.5, 0.5, 0.3759], ["Ga", 0.6667, 0.8333, 0.3759], ["Ga", 0.5, 0.0, 0.3759], ["Ga", 0.6667, 0.3333, 0.3759], ["Ga", 0.8333, 0.6667, 0.3759], ["Ga", 0.8333, 0.1667, 0.3759], ["N", 0.1667, 0.6667, 0.3623], ["N", 0.3333, 1.0, 0.3623], ["N", 0.1667, 0.1667, 0.3623], ["N", 0.3333, 0.5, 0.3623], ["N", 0.5, 0.8333, 0.3623], ["N", 0.5, 0.3333, 0.3623], ["N", 0.6667, 0.6667, 0.3623], ["N", 0.8333, 1.0, 0.3623], ["N", 0.6667, 0.1667, 0.3623], ["N", 0.8333, 0.5, 0.3623], ["N", 0.0, 0.8333, 0.3623], ["N", 1.0, 0.3333, 0.3623], ["H", 0.3333, 1.0, 0.3406], ["H", 0.1667, 0.1667, 0.3406], ["H", 0.3333, 0.5, 0.3406], ["H", 0.5, 0.8333, 0.3406], ["H", 0.6667, 0.6667, 0.3406], ["H", 0.6667, 0.1667, 0.3406], ["H", 0.8333, 0.5, 0.3406], ["H", 0.0, 0.8333, 0.3406], ["H", 1.0, 0.3333, 0.3406], ["Ga", 0.9969, 0.4955, 0.0], ["Ga", 0.1664, 0.8369, 0.9998], ["Ga", 0.0005, 0.9975, 0.0], ["Ga", 0.1846, 0.3385, 0.0004], ["Ga", 0.3299, 0.6703, 0.0027], ["Ga", 0.3307, 0.1824, 0.9954], ["Ga", 0.477, 0.4852, 0.0001], ["Ga", 0.6601, 0.8307, 0.0029], ["Ga", 0.4961, 0.002, 0.0002], ["Ga", 0.6629, 0.3285, 0.9995], ["Ga", 0.8259, 0.6619, 0.9991], ["Ga", 0.8332, 0.1637, 0.9995], ["N", 0.1589, 0.666, 0.0135], ["N", 0.3311, 0.0067, 0.0126], ["N", 0.1625, 0.162, 0.0141], ["N", 0.3311, 0.5109, 0.0169], ["N", 0.4962, 0.837, 0.015], ["N", 0.5013, 0.3315, 0.0135], ["N", 0.6559, 0.6579, 0.0119], ["N", 0.8338, 0.9978, 0.0133], ["N", 0.6677, 0.1653, 0.0135], ["N", 0.8294, 0.4969, 0.0126], ["N", 0.9939, 0.8275, 0.0128], ["N", 0.0055, 0.3305, 0.0118], ["Ga", 0.1653, 0.6667, 0.0552], ["Ga", 0.3332, 0.002, 0.0541], ["Ga", 0.1672, 0.1659, 0.0551], ["Ga", 0.3332, 0.5013, 0.0568], ["Ga", 0.499, 0.8342, 0.0559], ["Ga", 0.4995, 0.3318, 0.0548], ["Ga", 0.6647, 0.6642, 0.0546], ["Ga", 0.8346, 0.0008, 0.0551], ["Ga", 0.6664, 0.1663, 0.055], ["Ga", 0.8323, 0.4994, 0.0547], ["Ga", 0.9995, 0.8326, 0.0548], ["Ga", 0.0016, 0.3328, 0.0544], ["N", 0.0, 0.5, 0.0689], ["N", 0.1667, 0.8333, 0.0689], ["N", 0.0, 0.0, 0.0689], ["N", 0.1667, 0.3333, 0.0689], ["N", 0.3333, 0.6667, 0.0689], ["N", 0.3333, 0.1667, 0.0689], ["N", 0.5, 0.5, 0.0689], ["N", 0.6667, 0.8333, 0.0689], ["N", 0.5, 0.0, 0.0689], ["N", 0.6667, 0.3333, 0.0689], ["N", 0.8333, 0.6667, 0.0689], ["N", 0.8333, 0.1667, 0.0689], ["Ga", 0.0, 0.5, 0.1105], ["Ga", 0.1667, 0.8333, 0.1105], ["Ga", 0.0, 0.0, 0.1105], ["Ga", 0.1667, 0.3333, 0.1105], ["Ga", 0.3333, 0.6667, 0.1105], ["Ga", 0.3333, 0.1667, 0.1105], ["Ga", 0.5, 0.5, 0.1105], ["Ga", 0.6667, 0.8333, 0.1105], ["Ga", 0.5, 0.0, 0.1105], ["Ga", 0.6667, 0.3333, 0.1105], ["Ga", 0.8333, 0.6667, 0.1105], ["Ga", 0.8333, 0.1667, 0.1105], ["N", 0.1667, 0.6667, 0.1241], ["N", 0.3333, 1.0, 0.1241], ["N", 0.1667, 0.1667, 0.1241], ["N", 0.3333, 0.5, 0.1241], ["N", 0.5, 0.8333, 0.1241], ["N", 0.5, 0.3333, 0.1241], ["N", 0.6667, 0.6667, 0.1241], ["N", 0.8333, 1.0, 0.1241], ["N", 0.6667, 0.1667, 0.1241], ["N", 0.8333, 0.5, 0.1241], ["N", 0.0, 0.8333, 0.1241], ["N", 1.0, 0.3333, 0.1241], ["Ga", 0.1667, 0.6667, 0.1658], ["Ga", 0.3333, 1.0, 0.1658], ["Ga", 0.1667, 0.1667, 0.1658], ["Ga", 0.3333, 0.5, 0.1658], ["Ga", 0.5, 0.8333, 0.1658], ["Ga", 0.5, 0.3333, 0.1658], ["Ga", 0.6667, 0.6667, 0.1658], ["Ga", 0.8333, 1.0, 0.1658], ["Ga", 0.6667, 0.1667, 0.1658], ["Ga", 0.8333, 0.5, 0.1658], ["Ga", 0.0, 0.8333, 0.1658], ["Ga", 1.0, 0.3333, 0.1658], ["N", 0.0, 0.5, 0.1794], ["N", 0.1667, 0.8333, 0.1794], ["N", 0.0, 0.0, 0.1794], ["N", 0.1667, 0.3333, 0.1794], ["N", 0.3333, 0.6667, 0.1794], ["N", 0.3333, 0.1667, 0.1794], ["N", 0.5, 0.5, 0.1794], ["N", 0.6667, 0.8333, 0.1794], ["N", 0.5, 0.0, 0.1794], ["N", 0.6667, 0.3333, 0.1794], ["N", 0.8333, 0.6667, 0.1794], ["N", 0.8333, 0.1667, 0.1794], ["Ga", 0.0, 0.5, 0.221], ["Ga", 0.1667, 0.8333, 0.221], ["Ga", 0.0, 0.0, 0.221], ["Ga", 0.1667, 0.3333, 0.221], ["Ga", 0.3333, 0.6667, 0.221], ["Ga", 0.3333, 0.1667, 0.221], ["Ga", 0.5, 0.5, 0.221], ["Ga", 0.6667, 0.8333, 0.221], ["Ga", 0.5, 0.0, 0.221], ["Ga", 0.6667, 0.3333, 0.221], ["Ga", 0.8333, 0.6667, 0.221], ["Ga", 0.8333, 0.1667, 0.221], ["N", 0.1667, 0.6667, 0.2346], ["N", 0.3333, 1.0, 0.2346], ["N", 0.1667, 0.1667, 0.2346], ["N", 0.3333, 0.5, 0.2346], ["N", 0.5, 0.8333, 0.2346], ["N", 0.5, 0.3333, 0.2346], ["N", 0.6667, 0.6667, 0.2346], ["N", 0.8333, 1.0, 0.2346], ["N", 0.6667, 0.1667, 0.2346], ["N", 0.8333, 0.5, 0.2346], ["N", 0.0, 0.8333, 0.2346], ["N", 1.0, 0.3333, 0.2346], ["H", 0.3333, 1.0, 0.2563], ["H", 0.1667, 0.1667, 0.2563], ["H", 0.3333, 0.5, 0.2563], ["H", 0.5, 0.8333, 0.2563], ["H", 0.6667, 0.6667, 0.2563], ["H", 0.6667, 0.1667, 0.2563], ["H", 0.8333, 0.5, 0.2563], ["H", 0.0, 0.8333, 0.2563], ["H", 1.0, 0.3333, 0.2563], ["O", 0.6338, 0.2424, 0.7316], ["O", 0.8379, 0.0539, 0.8675], ["Nb", 0.6101, 0.3715, 0.7095], ["Nb", 0.3701, 0.3166, 0.657], ["O", 0.6814, 0.6602, 0.7877], ["Nb", 0.5049, 0.5563, 0.8049], ["O", 0.6516, 0.855, 0.9649], ["O", 0.1317, 0.5599, 0.7975], ["O", 0.4153, 0.8806, 0.8611], ["O", 0.6963, 0.9649, 0.8141], ["O", 0.0739, 0.4202, 0.679], ["Tb", 0.1715, 0.6482, 0.6654], ["O", 0.4901, 0.9907, 0.9601], ["O", 0.8285, 0.6766, 0.6366], ["O", 0.1483, 0.8225, 0.6367], ["O", 0.6003, 0.7902, 0.8589], ["O", 0.9106, 0.2003, 0.6373], ["O", 0.5004, 0.4915, 0.6388], ["O", 0.0557, 0.1296, 0.8325], ["Nb", 0.4376, 0.1331, 0.8141], ["O", 0.4557, 0.9748, 0.8099], ["O", 0.3208, 0.6768, 0.9633], ["O", 0.3334, 0.1342, 0.9557], ["O", 0.3431, 0.6857, 0.6369], ["O", 0.9135, 0.8607, 0.8543], ["Nb", 0.0537, 0.2616, 0.6648], ["O", 0.1889, 0.8421, 0.9603], ["Nb", 0.0795, 0.4424, 0.7656], ["Nb", 0.2432, 0.8368, 0.8744], ["Tb", 0.6393, 0.4263, 0.8688], ["O", 0.0401, 0.3938, 0.8493], ["O", 0.7819, 0.9257, 0.9152], ["O", 0.2115, 0.716, 0.9079], ["Nb", 0.5247, 0.8616, 0.8283], ["O", 0.3533, 0.8207, 0.6853], ["O", 0.8443, 0.0003, 0.7406], ["O", 0.2516, 0.0785, 0.8061], ["Nb", 0.1557, 0.0093, 0.9318], ["Nb", 0.5083, 0.8645, 0.6647], ["O", 0.6926, 0.538, 0.6832], ["O", 0.7389, 0.1412, 0.766], ["O", 0.0278, 0.8209, 0.9133], ["Tb", 0.7839, 0.1515, 0.717], ["O", 0.7341, 0.6604, 0.8955], ["Nb", 0.0156, 0.8479, 0.6594], ["Nb", 0.8285, 0.4916, 0.659], ["O", 0.5178, 0.9847, 0.6356], ["O", 0.6515, 0.8091, 0.6363], ["Nb", 0.664, 0.9707, 0.9364], ["O", 0.4409, 0.6891, 0.8096], ["Nb", 0.7749, 0.8707, 0.8756], ["O", 0.9565, 0.4495, 0.9616], ["O", 0.9661, 0.1325, 0.6952], ["O", 0.7855, 0.3638, 0.6878], ["Nb", 0.9984, 0.5134, 0.8308], ["Nb", 0.673, 0.6947, 0.6654], ["Nb", 0.8579, 0.6866, 0.7734], ["O", 0.9613, 0.3053, 0.911], ["Tb", 0.8837, 0.071, 0.7856], ["O", 0.8728, 0.3715, 0.7992], ["Nb", 0.8436, 0.3225, 0.9344], ["O", 0.6605, 0.1501, 0.9177], ["O", 0.104, 0.9648, 0.6895], ["O", 0.6386, 0.2966, 0.9598], ["O", 0.5038, 0.216, 0.8478], ["O", 0.9609, 0.6672, 0.8002], ["O", 0.7771, 0.5073, 0.7564], ["O", 0.8162, 0.659, 0.959], ["O", 0.9178, 0.3786, 0.7424], ["O", 0.5161, 0.2971, 0.9068], ["O", 0.1323, 0.1015, 0.7398], ["Nb", 0.8578, 0.6564, 0.9214], ["O", 0.327, 0.99, 0.913], ["O", 0.1356, 0.12, 0.9062], ["O", 0.4985, 0.4132, 0.7302], ["O", 0.382, 0.415, 0.7834], ["O", 0.9495, 0.9065, 0.795], ["O", 0.5679, 0.2655, 0.7887], ["O", 0.9805, 0.5107, 0.6347], ["O", 0.4965, 0.856, 0.9177], ["O", 0.8368, 0.8273, 0.6835], ["O", 0.2032, 0.3252, 0.6351], ["O", 0.0055, 0.9776, 0.635], ["O", 0.0422, 0.0028, 0.9612], ["Nb", 0.9821, 0.9749, 0.7206], ["Tb", 0.0401, 0.2285, 0.8757], ["O", 0.3266, 0.1684, 0.634], ["O", 0.072, 0.275, 0.7739], ["O", 0.8323, 0.4794, 0.8477], ["O", 0.8058, 0.1534, 0.9598], ["Nb", 0.3225, 0.8083, 0.9395], ["Nb", 0.743, 0.3117, 0.7697], ["Nb", 0.5002, 0.1699, 0.9321], ["O", 0.6883, 0.3771, 0.6336], ["O", 0.9818, 0.6674, 0.6778], ["O", 0.8242, 0.475, 0.9127], ["O", 0.2486, 0.3011, 0.6868], ["Nb", 0.0682, 0.9754, 0.8269], ["O", 0.5342, 0.6981, 0.6843], ["O", 0.1267, 0.685, 0.8521], ["O", 0.4788, 0.2676, 0.682], ["Tb", 0.2758, 0.3323, 0.74], ["O", 0.9404, 0.8059, 0.741], ["O", 0.1919, 0.9558, 0.8562], ["O", 0.5285, 0.4904, 0.8387], ["O", 0.6451, 0.9935, 0.6881], ["O", 0.2232, 0.4995, 0.7405], ["O", 0.3303, 0.3585, 0.9753]]}, "definitions": "The barrier for holes is the channel's valence edge less the insulator's, and that for electrons is the insulator's conduction edge less the channel's. By our own rule, the glass's valence edge passes over one filled level for every 20 anions, which in oxides usually puts it 0.2 to 0.7 eV under the highest, and with nitrogen can put it further. Its conduction edge passes over up to as many empty levels that are spread over fewer than ten atoms.", "run_times": ["r²SCAN and HSE06 on the channel's crystal in our DFT code (4 atoms): 11 s on 16 vCPUs (Intel Xeon).", "melt, quench and vibrations of the glass with PET-MAD, 6 runs (99 atoms): 1,845 to 5,361 s each on 4 vCPUs (AMD EPYC).", "r²SCAN relaxation of the glass in our DFT code, 6 runs (99 atoms): 273 to 1,030 s each on 16 vCPUs (AMD EPYC, Intel Xeon).", "levels of the glass in our DFT code, once with HSE06 and twice with dielectric-dependent PBE0, 6 runs (99 atoms): 275 to 1,331 s each on 16 vCPUs (AMD EPYC, Intel Xeon).", "melt and quench of the insulator on the channel with PET-MAD, 10 runs (276 atoms): 1,128 to 3,268 s each on 16 vCPUs (AMD EPYC, Intel Xeon).", "r²SCAN relaxation of the stack in our DFT code, 10 runs (366 atoms): 390 to 1,088 s each on 16 vCPUs (AMD EPYC, Intel Xeon)."]}